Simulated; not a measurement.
{"formula": "TbPO4", "space_group": "I4_1/amd", "property": "the phonon spectrum, its stability, and the vibrational entropy and zero-point energy", "method": {"name": "harmonic phonons, starting from the crystal as relaxed in r²SCAN", "program": "dft", "settings": {"functional": "r2SCAN"}, "run_in": "r²SCAN", "as_run": ["Harmonic phonons with r²SCAN, by frozen waves at 4 distinct wavevectors, interpolated by phonopy from a superlattice that is at least 11 Å across. The LO–TO splitting is from Born charges and ε∞ found by perturbation theory with r²SCAN."], "by_quantity": ["standard entropy: r²SCAN, harmonic, at 298 K", "heat capacity: r²SCAN, harmonic, at constant volume, at 298 K", "highest phonon at Γ without LO–TO splitting: r²SCAN, harmonic"], "in_general": "Force constants come from frozen waves, after relaxing the crystal again if the functional is another, and the LO–TO splitting from Born charges. Anharmonicity is left out, so a structure that heat keeps stable can have imaginary modes. Soft modes depend strongly on the cell, and therefore on the functional. Nine in ten simple crystals' entropies lie within 6% of measured ones (76 tests; CRC Handbook; Robie and Hemingway, 1995). The DFT code gives the forces and Born charges. Our own scripts find the force constants and frequencies at the calculated wavevectors. phonopy interpolates between them, and the scripts sum over its modes.", "caveats": ["Our PAW files hold the 4f electrons of Tb in the core, as those of a trivalent ion, so its 4f moments and levels are left out unless a method treats that shell by name."]}, "notes": ["Harmonic phonons with r²SCAN, by frozen waves at 4 distinct wavevectors, interpolated by phonopy from a superlattice that is at least 11 Å across. The LO–TO splitting is from Born charges and ε∞ found by perturbation theory with r²SCAN.", "Dispersion: every mode's frequency in cm⁻¹ along three lines from Γ, in the reciprocal axes of the conventional cell, up to the wave that doubles the primitive cell. A point with * is interpolated. At ζ = 0 the modes have the field of a long wave along that line."], "values": {"has_no_imaginary_phonon_by_r²SCAN": true, "lowest_optical_phonon_at_Γ_(negative_if_imaginary)_by_r²SCAN_in_cm⁻¹": 115, "highest_phonon_at_Γ_without_the_LO_shift_by_r²SCAN_in_cm⁻¹": 1056, "lowest_phonon_among_the_waves_that_double_the_cell_(negative_if_imaginary)_by_r²SCAN_in_cm⁻¹": 56, "most_imaginary_phonon_(negative_or_0_if_there_is_none)_by_r²SCAN_in_cm⁻¹": 0, "top_of_the_phonon_spectrum_by_r²SCAN_in_cm⁻¹": 1183, "mean_phonon_frequency_by_r²SCAN_in_cm⁻¹": 478, "ratio_of_the_lowest_phonon_gap's_upper_edge_to_its_lower_(1_if_there_is_no_gap)_by_r²SCAN": 1.03, "zero-point_energy_by_r²SCAN_in_meV_per_atom": 88.9, "vibrational_entropy_at_298_K_by_r²SCAN_in_J/(K·mol_of_atoms)": 16.5, "harmonic_heat_capacity_at_298_K_by_r²SCAN_in_J/(K·mol_of_atoms)": 16.5}, "structure": {"origin_choice": 2, "cell": {"a": 6.926, "c": 6.043}, "sites": [["Tb", "4a", 0, 0.75, 0.125], ["P", "4b", 0, 0.25, 0.375], ["O", "16h", 0, 0.0758, 0.2163]], "relaxed_in": "r²SCAN", "starting_structure": "a measured one from the Crystallography Open Database"}, "notes_on_the_results": {"notes": ["Stability: no mode is imaginary at the wavevectors that were calculated, and the interpolation finds none between them, though it can miss a weak instability to a uniform strain.", "At Γ the optical modes are at 115, 132 (×2), 144, 185 (×2), 199 (×2), 228, 273, 296 (×2), 301, 327, 333 (×2), 411, 485, 515 (×2), 554, 571 (×2), 627, 649, 981, 988 (×2), 994, 1015 (×2), 1055 and 1056 cm⁻¹. That is without the field of a longitudinal wave, with which the highest is 1183 cm⁻¹. No mode elsewhere is higher.", "On the zone's boundary, where a wave doubles the cell, the lowest mode at each point is 56 cm⁻¹ at q = (0, 0, 1), 80 cm⁻¹ at q = (1/2, 0, 1/2) and 104 cm⁻¹ at q = (1/2, 1/2, 0). The softest has 74% of its kinetic energy on Tb and 17% on O, and moves the atoms mostly perpendicular to c. Tb moves furthest. Here q is in the reciprocal axes of the conventional cell.", "Branches, with each element's share of their kinetic energy: 12 from 0 to 265 cm⁻¹ (46% Tb, 45% O); 8 from 273 to 411 cm⁻¹ (83% O, 12% P); 6 from 485 to 577 cm⁻¹ (83% O, 16% P); 2 from 627 to 673 cm⁻¹ (73% O, 26% P); 8 from 974 to 1183 cm⁻¹ (69% O, 31% P). The widest gap between them spans 301 cm⁻¹. The lowest gap runs from 265 to 273 cm⁻¹, and the frequency of its upper edge is 1.03 times that of its lower edge.", "The mean frequency is 478 cm⁻¹. By element it is 150 for Tb, 652 for P and 517 for O. At 298 K the root-mean-square displacement along one axis, averaged over all directions, is 0.061 Å for Tb, 0.060 Å for P and 0.082 Å for O.", "The zero-point energy is 88.9 meV per atom, and the vibrational free energy, with it, is 66 meV per atom at 298 K, −8 at 600 K and −158 at 1000 K. At 298 K the entropy is 16.5 and the heat capacity at constant volume 16.5 J/(K·mol of atoms), which is 66% of 3R. These leave out anharmonicity and thermal expansion.", "Along (ζ, 0, 0), ζ = 0: 0 (×3), 115, 132 (×2), 144, 185 (×2), 199, 228, 265, 273, 296 (×2), 301, 327, 333, 351, 411, 485, 515, 532, 554, 571 (×2), 627, 649, 981, 988, 994, 1015 (×2), 1055, 1056, 1116; ζ = 1/2*: 42, 90, 124, 137, 138, 142, 161, 188, 199, 201, 215, 231, 279, 283, 298, 306, 316, 321, 350, 388, 509, 518, 531, 544, 560, 576, 638, 650, 979, 984, 986, 1013, 1023, 1052, 1073, 1108; ζ = 1: 56 (×2), 119 (×2), 152 (×2), 193 (×2), 206 (×2), 209 (×2), 284 (×2), 303 (×2), 316 (×2), 361 (×2), 513 (×2), 523 (×2), 577 (×2), 644 (×2), 979 (×2), 983 (×2), 1032 (×2), 1101 (×2).", "Along (ζ, ζ, 0), ζ = 0: as above; ζ = 1/4*: 68, 76, 89, 129, 129, 145, 148, 191, 193, 197, 220, 248, 275, 288, 298, 300, 326, 329, 346, 399, 501, 526, 540, 543, 557, 570, 634, 647, 978, 989, 992, 1010, 1038, 1056, 1057, 1107; ζ = 1/2: 104 (×2), 126 (×2), 146 (×2), 178 (×2), 204 (×2), 217 (×2), 283 (×2), 308 (×2), 309 (×2), 371 (×2), 523 (×2), 540 (×2), 558 (×2), 643 (×2), 981 (×2), 1000 (×2), 1057 (×2), 1079 (×2).", "Along (0, 0, ζ), ζ = 0: 0 (×3), 115, 132 (×2), 144, 185 (×2), 199 (×2), 228, 296 (×2), 301, 327, 333 (×2), 380, 411, 485, 515 (×2), 554, 571 (×2), 649, 660, 981, 988 (×2), 994, 1015 (×2), 1056, 1183; ζ = 1/2*: 79 (×2), 116 (×2), 145, 166, 176 (×2), 177, 206 (×2), 235, 288, 297 (×2), 305, 337, 342 (×2), 395, 491, 516 (×2), 517, 564 (×2), 657, 672, 986, 987, 994 (×2), 1011 (×2), 1044, 1171; ζ = 1: 56 (×2), 119 (×2), 152 (×2), 193 (×2), 206 (×2), 209 (×2), 284 (×2), 303 (×2), 316 (×2), 361 (×2), 513 (×2), 523 (×2), 577 (×2), 644 (×2), 979 (×2), 983 (×2), 1032 (×2), 1101 (×2)."]}, "run_times": {"this_calculation": ["r²SCAN single point, 28 runs: from 10 s (12 atoms, 4×4×4 k-mesh) to 65 s (24 atoms, 32 k-points) on 4 vCPUs, summing to 19 min.", "r²SCAN DFPT permittivity and Born charges with their ground state (12 atoms, 4×4×4 k-mesh): 65 s on 4 vCPUs (Intel Xeon).", "phonopy, phonon spectrum and thermal properties from given force constants (12 atoms): 3 s on 4 vCPUs (AMD EPYC).", "phonopy, phonon dispersion from given force constants (12 atoms): 1 s on 4 vCPUs (AMD EPYC).", "Together these used 80 vCPU-minutes."]}}